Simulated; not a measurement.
{"formula": "CaFeRh", "space_group": "Imma", "property": "orbital make-up of the electronic states", "method": {"name": "r²SCAN, with Löwdin's projections of the states", "program": "our DFT code", "known_error": "In our tests on 61 crystals, our DFT code and VASP agreed within 0.05 eV on a centre and 1 point on a share nine times in ten, but another choice of orbitals often changes a share by 10 to 60% of itself, and typically moves a centre by 0.1 eV, or by 0.3 for an early metal's d and 0.7 for a metal's p."}, "notes": ["Our DFT code projects the states on free atoms' orbitals, made orthogonal by Löwdin's method, and our own script averages over energy, so counts and shares are approximate.", "A shell's centre is the mean energy of the middle 80% of its filled states, over all its element's atoms, and its marks are the means around their 10% and 90% points. Its count includes its share of the bonds, so a formally empty shell has one too.", "Energies are from the Fermi level, and states are counted down to −12 eV. A shell may have gaps between its marks, so its centre is a mean and needn't be a level. Weight in a distant band can pull a mark far out, and the centre too.", "Densities of states are of both spins, and are converged to about 5%, except beside narrow peaks and in dips. Those at the Fermi level are averaged over about 0.1 eV, so beside a steep edge they take in its tail.", "The rest of the states lies in shells that aren't named, such as most elements' outer s, or in no orbital, as between the atoms. Most metals' empty p shells aren't projected on, so their neighbours' counts and shares take in part of that weight.", "The empty d shell of Ca is projected on for the shares, and not for the counts.", "The d shell of Ca is wide enough to take in part of the neighbours' states, so its weight at the Fermi level can be too high.", "The remaining notes are on the crystal's structure and ground state.", "r²SCAN puts the magnetic metals Cr, Fe and Co too low in energy beside many of their compounds, so one that has been made can seem unstable, most of all where that element is among its competing phases.", "r²SCAN can give a metal moments that are too large, or that the real one lacks, and can choose the wrong order."], "caution": "The crystal's structure or ground state is in some doubt; see the notes after the results.", "structure": {"cell": {"a": 5.159, "b": 5.633, "c": 7.218}, "sites": [["Ca", "4e", 0, 0.25, 0.6287], ["Fe", "4c", 0.25, 0.25, 0.25], ["Rh", "4a", 0, 0, 0]], "relaxed_in": "r²SCAN", "starting_structure": "a calculated one from the Alexandria database"}, "values": {"filled_shells": {"Fe 3d": {"electrons_per_atom": 6.6, "centre_eV": -2.93, "lower_mark_eV": -4.3, "upper_mark_eV": -0.7}, "Rh 4d": {"electrons_per_atom": 8.7, "centre_eV": -2.23, "lower_mark_eV": -3.8, "upper_mark_eV": -0.9}}, "states_at_the_fermi_level_per_eV_per_atom": 0.76, "mean_states_per_eV_per_atom_in_ranges_from_the_fermi_level": {"−1.5 to 0 eV": 0.91, "−0.3 to 0 eV": 0.84, "0 to 0.3 eV": 0.69, "0 to 1.5 eV": 0.75}, "shares_at_the_fermi_level_percent": {"Fe 3d": 47, "Rh 4d": 19, "Ca 3d": 14, "the rest": 20}, "states_at_the_fermi_level_per_eV_per_atom_of_its_element": {"Ca 3d": 0.32, "Fe 3d": 1.06, "Rh 4d": 0.43}}, "ground_state": {"method": "r²SCAN", "program": "our DFT code", "energy_above_hull_meV_per_atom": 87, "magnetic_order": "antiferromagnetic"}, "notes_on_the_results": {"notes": ["Within 1.5 eV of the Fermi level the density of states, per eV and atom and averaged over about 0.1 eV, is highest (1.41) at the lower end of that range. Within 1.5 eV of the Fermi level it is lowest (0.54) at +0.50 eV.", "The remaining notes are on the crystal's structure and ground state.", "In its magnetic order, a distortion shifts atoms by up to 0.03 Å, which is averaged out in the structure that is given."]}, "run_times": {"this_property": ["Our DFT code, r²SCAN single point with density of states, 2 runs (24 atoms, 8×8×8 k-mesh, 15×15×15 k-mesh for the density of states, spin-polarised): 25 to 41 min each on 16 vCPUs (Intel Xeon).", "Of these, the runs added for the analysis of the shells (methods run: r²SCAN) used 11 vCPU-hours.", "Of these, the runs added for the analysis of the Fermi level (methods run: r²SCAN) used 6.8 vCPU-hours.", "A calculation may also rest on runs that weren't added for it."]}}